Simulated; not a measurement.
{"material": "amorphous SiO₂/largely crystalline HfO₂ with an oxide layer of 75% Sr and 25% Sc", "family": "dipole layers between amorphous silica and largely crystalline hafnia", "design": {"dopant": "Sc", "codopant": "Sr", "share": 75}, "added_cations_1e14_per_cm2": {"Sc": 1.81, "Sr": 5.44}, "method": "Learned potentials made this structure. NEP89 quenched the two films, and PET-MAD relaxed them, and then, with every mass set to 25 u, melted the middle of the stack at 5000 K, held it at 3200 K for 4.5 ps, cooled it to 1400 K in 9 ps and then to 100 K, and relaxed it. r²SCAN at 500 eV (PAW, Γ point, dipole correction) then relaxed it for up to 12 steps, towards 0.12 eV/Å. Atoms tagged 0 stayed where the potentials put them, and those tagged 2 moved as one body. The undoped stacks' and crystalline oxides' values were calculated beforehand in the DFT code, with the same PAW files. A threshold shift is the vacuum step of a blank, which is the same stack with a layer of HfO₂, less this stack's.", "check_against_measurements": "This method missed its check: for six elements, differences between mean shifts were 0.32 V off, where 0.25 was allowed and predicting no change gives 0.44. That supports a large change's direction, and not its size. The other quantities are unchecked. Measured with Sc alone, in other stacks: −0.05 V for a whole film of its oxide, with fixed charge taken out (Adachi et al., ECS Transactions 11(4), 157, 2007). Measured with Sr alone, in other stacks: the most negative of five caps of unknown dose (Kirsch et al., Applied Physics Letters, 2008), whose shifts were 0.25 to 0.6 V in size (Sivasubramani et al., VLSI Symposium 2007).", "limits": "There is no silicon channel, gate metal or fixed charge, and the layer was put at the interface by hand. The potentials have no explicit long-range electrostatics. PET-MAD's energies favour large dipoles more than r²SCAN's do, so it probably exaggerates differences between layers. The slab's free faces can set its gap. The melt's height is fixed by an assumed volume for each oxide, which the added thickness mostly repeats.", "note": "This is one small glass. Its step scatters from glass to glass by 0.6 to 1.2 V, depending on the layer, so only the mean of many is a prediction. A state's shares are as the DFT code divides it among the atoms, and another division would give other shares.", "zero_of_the_shifts": "The blank only adds HfO₂ to HfO₂, which should shift nothing, yet its vacuum step lies 0.26 ± 0.05 V from that of the stack with no layer, for an unknown cause. So the zero of these shifts is unsure by about that much, and those from the blank were mostly more negative than the measured ones.", "threshold_shift_of_all_cells_V": {"mean": -0.955, "standard_error": 0.077, "cells": 127, "mean_from_the_stack_with_no_layer": -0.691}, "r2SCAN": {"vacuum_step_hafnia_less_silica_eV": -0.294, "slab_gap_eV": 3.752, "highest_filled_state_shares": {"O": 0.95, "Si": 0.0, "Hf": 0.05, "Sc": 0.0, "Sr": 0.0}, "lowest_empty_state_shares": {"O": 0.56, "Si": 0.07, "Hf": 0.01, "Sc": 0.1, "Sr": 0.27}, "threshold_shift_V": -0.454, "largest_force_left_eV_per_angstrom": 0.117, "dopants": {"Sc": {"effective_coordination_number": 4.8, "oxygen_bond_angstrom": 2.068, "share_of_its_oxygens_on_Si": 1.0, "share_of_its_oxygens_on_Hf": 0.1}, "Sr": {"effective_coordination_number": 5.16, "oxygen_bond_angstrom": 2.532, "share_of_its_oxygens_on_Si": 0.54, "share_of_its_oxygens_on_Hf": 0.54}}, "Si_O_Si_bridges": 40, "oxygens_on_one_Si": 16, "O_O_bonds": 0}, "structure_from_the_learned_potentials": {"cell_angstrom": [10.5, 10.5, 29.0], "elements": "O Si Si O Si Si O O O O O O O O Si Si O Si O O Si O Si O O O O O O O O O Si Si Si Si O Si O O O O O O O O O Si Si Si O O Si O Si Si Si O O Si O Si O O O O O O O O Si O O O O Hf O Hf Hf O O Hf O O Hf O O O O O O O O O Hf O O O O Hf Hf O Hf Hf Hf O O Hf O Hf O O Hf Hf Hf O Hf O Hf Hf O Hf O O O O O O O O O O O O Hf O O Hf O O Hf Hf O O Sc O O Sr Sc O Sr O Sr Sr O O Sr O O Sr O", "tags": "00111101010010011110101010000111100000111001111110000100010111100000100121211221211121122222111212121221122221222221121211111112212111122221121211111111111111111", "positions_angstrom": [[3.792, 8.636, 7.825], [7.759, 6.128, 6.092], [9.366, 1.153, 9.477], [6.314, 10.239, 12.928], [10.271, 8.898, 8.981], [3.49, 8.718, 10.921], [2.529, 9.743, 5.896], [4.052, 4.865, 9.972], [0.84, 8.974, 7.699], [9.693, 7.386, 9.076], [9.82, 1.981, 8.227], [0.315, 0.647, 6.207], [0.17, 9.035, 10.603], [5.934, 2.507, 5.801], [5.158, 8.145, 8.566], [7.129, 0.482, 11.763], [1.398, 3.204, 15.727], [3.211, 1.004, 9.282], [6.234, 0.366, 10.407], [5.305, 6.587, 8.184], [10.216, 10.253, 11.63], [7.894, 6.068, 7.703], [4.294, 3.421, 10.715], [7.062, 10.428, 5.756], [8.13, 1.952, 10.115], [6.581, 5.103, 5.644], [7.075, 1.338, 7.954], [5.059, 8.904, 5.518], [7.426, 7.683, 5.683], [4.888, 8.306, 10.13], [2.365, 7.614, 11.044], [8.573, 10.219, 11.739], [7.304, 6.347, 13.082], [0.003, 4.905, 6.231], [1.467, 10.311, 6.98], [2.9, 5.617, 6.025], [6.392, 8.9, 7.824], [5.436, 4.038, 6.109], [4.316, 3.564, 12.298], [4.066, 8.92, 12.467], [8.926, 1.496, 14.514], [0.161, 3.307, 6.078], [8.515, 2.015, 5.905], [6.803, 5.028, 12.241], [0.417, 10.255, 13.052], [10.492, 1.092, 10.697], [3.118, 2.343, 10.257], [8.062, 2.556, 13.697], [6.102, 1.533, 9.254], [7.073, 1.446, 6.335], [10.377, 5.223, 7.83], [4.625, 1.343, 8.533], [3.629, 8.592, 6.189], [8.951, 5.119, 10.081], [6.535, 8.962, 6.185], [9.963, 1.967, 6.607], [4.356, 5.309, 8.449], [3.944, 4.115, 15.182], [9.2, 5.596, 5.51], [2.517, 4.437, 15.871], [3.092, 10.19, 10.251], [5.567, 8.834, 13.109], [9.207, 10.12, 8.872], [1.372, 5.433, 5.557], [4.016, 4.548, 5.438], [2.956, 5.472, 7.65], [5.168, 4.098, 7.724], [2.117, 0.875, 8.054], [9.119, 3.459, 12.798], [3.246, 7.139, 5.617], [9.157, 5.873, 8.682], [7.143, 1.995, 12.423], [4.335, 7.579, 23.562], [0.889, 4.291, 19.792], [0.838, 10.394, 23.517], [6.074, 0.066, 19.309], [0.703, 1.44, 19.504], [0.837, 3.774, 22.027], [4.338, 9.025, 22.04], [2.585, 9.432, 17.9], [6.089, 5.189, 21.546], [2.729, 5.22, 19.436], [4.51, 6.398, 19.495], [7.81, 9.253, 19.934], [4.336, 3.773, 22.029], [9.474, 9.353, 17.989], [5.687, 1.144, 17.604], [6.089, 10.438, 21.556], [0.836, 5.139, 23.502], [7.835, 10.393, 23.517], [7.839, 5.14, 23.502], [2.587, 5.187, 21.546], [7.884, 6.462, 19.792], [8.01, 7.999, 16.186], [2.516, 0.304, 19.447], [7.834, 2.335, 23.558], [9.864, 6.776, 18.204], [7.834, 7.58, 23.561], [10.018, 1.276, 17.118], [6.086, 6.435, 23.132], [6.126, 7.328, 16.004], [4.335, 2.333, 23.56], [0.837, 9.027, 22.042], [4.428, 2.57, 18.193], [0.737, 2.624, 17.701], [2.588, 2.659, 21.745], [9.587, 7.912, 21.751], [7.837, 9.026, 22.041], [9.586, 10.439, 21.561], [7.965, 7.893, 18.378], [6.086, 7.912, 21.749], [2.586, 10.44, 21.558], [9.586, 6.434, 23.132], [9.585, 1.192, 23.141], [2.586, 6.435, 23.132], [4.198, 7.221, 16.586], [9.461, 5.116, 19.404], [0.837, 2.335, 23.557], [9.528, 0.254, 19.442], [6.086, 1.188, 23.139], [6.02, 8.824, 18.019], [0.785, 8.312, 18.013], [2.775, 4.351, 17.548], [4.286, 3.912, 19.869], [6.995, 3.271, 14.664], [4.36, 1.279, 19.748], [7.818, 1.177, 19.194], [9.586, 2.66, 21.747], [4.341, 10.391, 23.514], [5.914, 3.867, 17.857], [4.338, 5.139, 23.503], [4.274, 9.321, 19.94], [2.605, 1.697, 17.864], [0.839, 9.354, 19.88], [4.049, 8.008, 18.405], [9.588, 5.187, 21.545], [6.085, 2.66, 21.746], [7.836, 3.774, 22.028], [2.587, 7.913, 21.75], [7.868, 3.949, 19.873], [6.218, 5.187, 19.329], [2.587, 1.19, 23.14], [2.151, 6.964, 18.688], [0.837, 7.58, 23.561], [7.881, 3.727, 11.128], [6.455, 6.011, 14.499], [9.728, 4.067, 17.655], [2.762, 7.997, 14.839], [5.396, 4.2, 13.87], [1.803, 5.752, 15.267], [9.418, 9.855, 15.456], [5.284, 8.636, 14.667], [0.195, 6.681, 11.455], [9.851, 6.086, 15.735], [6.531, 7.671, 12.503], [0.677, 8.276, 16.035], [0.662, 2.176, 13.641], [8.886, 6.561, 13.266], [5.82, 2.95, 10.138], [7.741, 2.498, 17.072], [6.721, 6.298, 17.644]]}, "structure_after_r2SCAN": {"cell_angstrom": [10.5, 10.5, 29.0], "elements": "O Si Si O Si Si O O O O O O O O Si Si O Si O O Si O Si O O O O O O O O O Si Si Si Si O Si O O O O O O O O O Si Si Si O O Si O Si Si Si O O Si O Si O O O O O O O O Si O O O O Hf O Hf Hf O O Hf O O Hf O O O O O O O O O Hf O O O O Hf Hf O Hf Hf Hf O O Hf O Hf O O Hf Hf Hf O Hf O Hf Hf O Hf O O O O O O O O O O O O Hf O O Hf O O Hf Hf O O Sc O O Sr Sc O Sr O Sr Sr O O Sr O O Sr O", "tags": "00111101010010011110101010000111100000111001111110000100010111100000100121211221211121122222111212121221122221222221121211111112212111122221121211111111111111111", "positions_angstrom": [[3.792, 8.636, 7.825], [7.759, 6.128, 6.092], [9.367, 1.138, 9.468], [6.404, 10.255, 12.949], [10.269, 8.891, 8.969], [3.484, 8.756, 10.918], [2.529, 9.743, 5.896], [4.065, 4.865, 9.969], [0.84, 8.974, 7.699], [9.683, 7.388, 9.062], [9.82, 1.981, 8.227], [0.315, 0.647, 6.207], [0.196, 9.024, 10.568], [5.934, 2.507, 5.801], [5.158, 8.145, 8.566], [7.19, 0.503, 11.763], [1.366, 3.049, 15.609], [3.208, 1.018, 9.275], [6.246, 0.372, 10.433], [5.305, 6.587, 8.184], [10.262, 10.246, 11.594], [7.894, 6.068, 7.703], [4.312, 3.42, 10.704], [7.062, 10.428, 5.756], [8.126, 1.922, 10.102], [6.581, 5.103, 5.644], [7.075, 1.338, 7.954], [5.059, 8.904, 5.518], [7.426, 7.683, 5.683], [4.87, 8.324, 10.117], [2.384, 7.634, 11.119], [8.622, 10.217, 11.713], [7.223, 6.354, 12.962], [0.003, 4.905, 6.231], [1.467, 10.311, 6.98], [2.9, 5.617, 6.025], [6.392, 8.9, 7.824], [5.436, 4.038, 6.109], [4.333, 3.538, 12.282], [4.083, 9.074, 12.419], [9.145, 1.572, 14.432], [0.161, 3.307, 6.078], [8.515, 2.015, 5.905], [6.762, 5.018, 12.129], [0.497, 10.246, 12.988], [10.519, 1.087, 10.659], [3.119, 2.358, 10.242], [8.236, 2.606, 13.655], [6.109, 1.523, 9.264], [7.073, 1.446, 6.335], [10.377, 5.223, 7.83], [4.625, 1.343, 8.533], [3.629, 8.592, 6.189], [8.963, 5.122, 10.072], [6.535, 8.962, 6.185], [9.963, 1.967, 6.607], [4.356, 5.309, 8.449], [3.942, 3.873, 15.091], [9.2, 5.596, 5.51], [2.481, 4.274, 15.682], [3.059, 10.202, 10.223], [5.572, 8.893, 13.06], [9.2, 10.109, 8.857], [1.372, 5.433, 5.557], [4.016, 4.548, 5.438], [2.956, 5.472, 7.65], [5.168, 4.098, 7.724], [2.117, 0.875, 8.054], [9.213, 3.521, 12.686], [3.246, 7.139, 5.617], [9.157, 5.873, 8.682], [7.247, 2.009, 12.436], [4.358, 7.516, 23.315], [0.903, 4.177, 19.523], [0.86, 10.331, 23.27], [6.098, -0.001, 19.083], [0.806, 1.412, 19.433], [0.86, 3.711, 21.78], [4.36, 8.962, 21.793], [2.596, 9.373, 17.645], [6.112, 5.126, 21.298], [2.768, 5.17, 19.217], [4.526, 6.338, 19.252], [7.82, 9.196, 19.676], [4.359, 3.71, 21.782], [9.509, 9.302, 17.749], [5.735, 1.079, 17.372], [6.111, 10.376, 21.308], [0.859, 5.076, 23.255], [7.857, 10.33, 23.269], [7.862, 5.077, 23.255], [2.61, 5.124, 21.299], [7.89, 6.423, 19.591], [8.039, 7.973, 15.966], [2.547, 0.241, 19.23], [7.857, 2.272, 23.311], [9.883, 6.745, 18.006], [7.857, 7.517, 23.314], [9.952, 1.283, 17.284], [6.108, 6.372, 22.885], [6.13, 7.338, 15.888], [4.357, 2.27, 23.313], [0.86, 8.964, 21.795], [4.448, 2.486, 17.949], [0.786, 2.658, 17.697], [2.61, 2.596, 21.498], [9.61, 7.85, 21.503], [7.859, 8.963, 21.794], [9.608, 10.376, 21.313], [8.017, 7.84, 18.164], [6.108, 7.849, 21.502], [2.608, 10.377, 21.311], [9.608, 6.371, 22.885], [9.608, 1.129, 22.894], [2.609, 6.372, 22.885], [4.184, 7.08, 16.395], [9.464, 5.094, 19.178], [0.859, 2.272, 23.31], [9.568, 0.257, 19.175], [6.108, 1.125, 22.892], [6.016, 8.718, 17.759], [0.805, 8.256, 17.791], [2.698, 4.286, 17.355], [4.302, 3.845, 19.625], [7.181, 3.35, 14.614], [4.402, 1.221, 19.515], [7.795, 1.132, 19.094], [9.608, 2.597, 21.499], [4.363, 10.328, 23.267], [5.87, 3.841, 17.605], [4.36, 5.076, 23.255], [4.291, 9.258, 19.697], [2.611, 1.638, 17.665], [0.86, 9.309, 19.626], [4.026, 7.948, 18.175], [9.61, 5.124, 21.298], [6.107, 2.597, 21.499], [7.858, 3.712, 21.78], [2.61, 7.85, 21.503], [7.886, 3.898, 19.585], [6.226, 5.134, 19.089], [2.609, 1.127, 22.893], [2.148, 6.908, 18.497], [0.859, 7.517, 23.314], [7.891, 3.731, 11.096], [6.366, 6.003, 14.357], [9.769, 4.09, 17.422], [2.759, 7.849, 14.628], [5.458, 4.121, 13.856], [1.807, 5.558, 14.96], [9.477, 9.842, 15.305], [5.246, 8.652, 14.596], [0.177, 6.67, 11.468], [9.821, 5.995, 15.555], [6.459, 7.693, 12.402], [0.691, 8.166, 15.806], [0.838, 2.183, 13.436], [8.807, 6.561, 13.134], [5.829, 2.942, 10.129], [7.789, 2.523, 17.024], [6.823, 6.202, 17.411]]}, "run_times": ["melt and quench of 2 cells with the learned potential PET-MAD, 64 runs (161 atoms): 1,983 to 5,101 s each on 4 vCPUs (AMD EPYC, Intel Xeon).", "r²SCAN relaxation, 127 runs (161 atoms): 94 to 748 s each on 16 vCPUs (AMD EPYC, Intel Xeon).", "HSE06 single point, 4 runs (161 atoms): 388 to 964 s each on 16 vCPUs (AMD EPYC, Intel Xeon)."]}